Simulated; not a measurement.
{"formula": "SrIrGa3Al", "space_group": "Pmma", "property": "relaxed structure and formation energy", "method": {"name": "r²SCAN", "program": "dft", "known_error": "On alloys and other crystals with few anions or none in our tests, it missed measured formation enthalpies by 0.05 eV per atom and volumes by 1.5% on average. Its competing phases and elements may have used any of our builds. Put on one zero, their energies agreed within 0.13 meV per atom in nine of ten, but about one magnetic run in fifty ended in another state."}, "notes": ["A learned potential took the relaxation's first steps, and DFT finished it. No distortion of lower symmetry was looked for, except any that an order of spins or orbitals brings, so the crystal may be unstable against one.", "The values with spin–orbit coupling rest on a further run, with no atom moved. All the others leave it out.", "The hull is built from a list of measured and predicted phases of these elements, in the same method. Most of those were relaxed by a learned potential and then loosely by DFT, which in a few left the potential's cell as it was.", "In our tests the cohesive energies of 22 transition metals missed by 0.4 eV per atom on average, and a compound carries its elements' errors in proportion.", "The states at the Fermi level are averaged over about 0.1 eV.", "A label such as Ga1 counts that element's sites, in the structure's order.", "The formation energy is relative to fcc Sr (ferromagnetic in r²SCAN, unlike the real metal; the moments lower that metal by about 8 meV per Sr atom), fcc Ir, α-Ga and fcc Al.", "Our list of phases has no other structure of this formula, so none was compared."], "values": {"formation_energy_eV_per_atom": -0.59, "energy_above_hull_meV_per_atom": 106, "cohesive_energy_eV_per_atom": 4.09, "band_gap_eV": 0.0, "states_at_fermi_level_per_eV_per_atom": 0.24, "unenhanced_sommerfeld_coefficient_mJ_per_K2_per_mol_of_atoms": 0.56, "density_g_per_cm3": 7.33, "volume_Å3_per_atom": 19.48, "magnetic_order": "none", "formation_energy_with_spin_orbit_eV_per_atom": -0.585, "band_gap_with_spin_orbit_eV": 0.0, "states_at_fermi_level_with_spin_orbit_per_eV_per_atom": 0.24, "dimensions_of_bonding": 3, "is_polar": false, "nearest_neighbours_Å": {"Ir–Al": 2.36, "Ir–Ga": 2.63, "Sr–Ir": 3.12}, "neighbours": {"Sr": "1 Ir at 3.12 Å, 10 Ga (2 at 3.17, 4 at 3.30 and 4 at 3.42 Å) and 2 Al at 3.47 Å", "Ir": "2 Al at 2.36 Å (113° apart), 6 Ga (4 at 2.63 and 2 at 2.68 Å) and 1 Sr at 3.12 Å", "Ga1": "2 Ir at 2.68 Å, 4 Al at 2.86 Å, 4 Ga (2 at 2.92 and 2 at 2.99 Å) and 2 Sr at 3.17 Å [distorted cuboctahedron]", "Ga2": "2 Ir at 2.63 Å (102° apart), 4 Ga (2 at 2.92, 1 at 2.99 and 1 at 3.26 Å), 2 Al at 2.97 Å and 4 Sr (2 at 3.30 and 2 at 3.42 Å)", "Al": "2 Ir at 2.36 Å (180° apart), 8 Ga (4 at 2.86 and 4 at 2.97 Å) and 2 Sr at 3.47 Å"}, "shortest_distances_of_other_pairs_Å": {"Al–Al": 3.94}, "lowest_mixture_of_other_formulas": [{"formula": "SrGa4", "space_group": "I4/mmm", "share_of_atoms": 0.417, "formation_energy_eV_per_atom": -0.479, "structure_is_from": "the Materials Project"}, {"formula": "IrAl", "space_group": "Pm-3m", "share_of_atoms": 0.333, "formation_energy_eV_per_atom": -1.037, "structure_is_from": "the Materials Project"}, {"formula": "SrGa2", "space_group": "P6/mmm", "share_of_atoms": 0.25, "formation_energy_eV_per_atom": -0.602, "structure_is_from": "the Materials Project"}], "energy_above_that_mixture_meV_per_atom": 106}, "structure": {"cell": {"a": 7.876, "b": 4.073, "c": 7.289}, "sites": [["Sr", "2e", 0.25, 0, 0.3924], ["Ir", "2e", 0.25, 0, 0.8208], ["Ga", "2f", 0.25, 0.5, 0.0588], ["Ga", "4j", 0.0646, 0.5, 0.7126], ["Al", "2a", 0, 0, 0]], "relaxed_in": "r²SCAN", "before_relaxation": {"source": "a calculated one from the Open Quantum Materials Database", "space_group": "Pmma", "cell": {"a": 7.917, "b": 4.118, "c": 7.309}, "sites": [["Sr", "2e", 0.25, 0, 0.3872], ["Ir", "2e", 0.25, 0, 0.8169], ["Ga", "2f", 0.25, 0.5, 0.0559], ["Ga", "4j", 0.0643, 0.5, 0.7061], ["Al", "2a", 0, 0, 0]]}}, "notes_on_the_results": {"notes": ["No moments survive from a start with parallel spins."]}, "run_times": {"relaxation_and_ground_state": ["The learned potential PET-MAD, first guess at the structure, which DFT may not use (12 atoms): 13 s on 4 vCPUs (AMD EPYC).", "r²SCAN single point, 4 runs (12 atoms): from 8 s (54 k-points, spin-polarised) to 24 s (160 k-points, spin-polarised, light settings) on 4 vCPUs, summing to 62 s.", "r²SCAN relaxation (12 atoms, 168 k-points, 7 steps): 18 s on 16 vCPUs (Intel Xeon).", "r²SCAN single point with band energies (12 atoms, 192 k-points, bands at 184 k-points): 12 s on 16 vCPUs (Intel Xeon).", "r²SCAN single point with density of states (12 atoms, 108 k-points, 864-point k-mesh for the density of states): 8 s on 16 vCPUs (AMD EPYC).", "r²SCAN+SOC single point with density of states (12 atoms, 108 k-points, 864-point k-mesh for the density of states): 48 s on 16 vCPUs (Intel Xeon).", "Together these used 28 vCPU-minutes."]}}